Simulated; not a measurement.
{"formula": "NiPdAuZn", "space_group": "F-43m", "property": "Mössbauer parameters", "of": {"nucleus": "197Au"}, "method": {"name": "r²SCAN", "program": "dft", "known_error": "Those of linear gold(I) were 11 to 38% too small, and those of square-planar gold(III) up to 1.9 mm/s off, most of all where the measured one is near zero. These runs use the DFT code's usual PAW data, as the ground state did."}, "notes": ["The hyperfine field rests on the calculated magnetic order, leaves out its orbital and dipolar parts, which can be as large, and isn't given as a value. It has hardly been tested at this nucleus, and may be several times off.", "Spin–orbit coupling is left out, which can move the gradients at and beside Au. In our tests it moved some heavy elements' by next to nothing, and Bi's in Bi₂Se₃ by over half.", "The gradients are those of the magnetic state, whose order, uneven filling of the orbitals or slight distortion can give a site a gradient or an asymmetry that the structure's symmetry forbids."], "caution": "The crystal's structure or ground state is in some doubt; see the notes after the results.", "structure": {"cell": {"a": 6.067}, "sites": [["Ni", "4a", 0, 0, 0], ["Pd", "4c", 0.25, 0.25, 0.25], ["Au", "4d", 0.75, 0.75, 0.75], ["Zn", "4b", 0.5, 0.5, 0.5]], "relaxed_in": "r²SCAN", "starting_structure": "a calculated one from the Alexandria database"}, "values": {"sites": {"Au": {"isomer_shift_mm_per_s": null, "quadrupole_splitting_mm_per_s": 0.0, "Vzz_1e21_V_per_m2": 0.021, "asymmetry": 0, "Vzz_axis": "along ⟨111⟩ (along its bonds to Ni and Zn)", "contact_hyperfine_field_T": null}}}, "ground_state": {"method": "r²SCAN", "program": "dft", "energy_above_hull_meV_per_atom": 116, "magnetic_order": "antiferromagnetic", "kind_of_order_is_decided_in_this_method": false}, "notes_on_the_results": {"notes": ["The parameters are for atoms at rest. Velocities are for the γ ray of 77.3 keV. The splitting has the sign of eQVzz, for the ground level's tabulated quadrupole moment Q of +547 mb (Stone, IAEA, INDC(NDS)-0833, 2021).", "At Au the isomer shift comes out as +2.14 mm/s.", "At Au the calculation gives a contact hyperfine field of size 14.5 T.", "By Löwdin's projections in the DFT code, Au's d orbitals hold 9.74 electrons, and dxy + dx²−y² − (dxz + dyz)/2 − dz² is 0.00, with z along the axis of Vzz. These counts move charge from anions to cations, so they compare only between sites with like neighbours, and to about 0.03 electron. A positive imbalance makes Vzz more positive, but uneven p orbitals, which aren't counted, often outweigh it.", "The isomer shift is against a source in Pt, from the density at the nucleus by a straight line that is fitted to the measured shifts of 12 sites. It misses those by nearly a fifth of their range, so the shift isn't given as a value.", "The structure's symmetry would allow no gradient at Au, but the magnetic order, or a distortion too slight to be shown, breaks that symmetry.", "The remaining notes are on the crystal's structure and ground state.", "The magnetic order is undecided, since the lowest states are too close to rank with confidence. DFT often gives a metal weak moments that the real one lacks, so this one's may not be real."]}, "run_times": {"this_property": ["r²SCAN single point with electric field gradients (8 atoms, 4,000 k-points, spin-polarised): 69 s on 16 vCPUs (Intel Xeon).", "r²SCAN single point with electric field gradients on a coarser k-mesh as a check (8 atoms, 1,728 k-points, spin-polarised): 3.2 min on 4 vCPUs (Intel Xeon).", "r²SCAN single point (8 atoms, 2,048 k-points, spin-polarised): 66 s on 16 vCPUs (AMD EPYC).", "Together these used 49 vCPU-minutes."]}}